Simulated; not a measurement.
{"formula": "CaBr2·6H2O", "space_group": "P321", "property": "spin–orbit splittings at the band edges", "method": {"name": "r²SCAN with spin–orbit coupling", "program": "dft", "known_error": "In our tests on 11 semiconductors with no atom heavier than tellurium, r²SCAN's split-off energies were typically 5% under the measured ones (in Carrier and Wei, arXiv:cond-mat/0403409), while its gaps are usually too narrow, and its spin splittings have had only one test against measurement (Sakano et al., arXiv:1205.3005)."}, "notes": ["The bands, and so the gap, were made self-consistent with spin–orbit coupling, with no atom moved.", "The remaining notes are on the crystal's structure and ground state.", "The gap in r²SCAN+rVV10 is typically 20 to 30% too narrow, by our tests."], "values": {"r²SCAN_gap_without_the_coupling_eV": 4.64, "r²SCAN_gap_with_the_coupling_eV": 4.6, "valence_top_at": "Γ", "conduction_bottom_at": "Γ", "valence_spin_splitting_meV": 2, "valence_spin_splitting_coefficient_α_eV_Å": "under 0.05", "conduction_spin_splitting_meV": 0, "conduction_spin_splitting_coefficient_α_eV_Å": "under 0.05"}, "structure": {"cell": {"a": 8.053, "c": 3.903}, "sites": [["Ca", "1a", 0, 0, 0], ["O", "3e", 0.3015, 0, 0], ["O", "3f", 0.7952, 0, 0.5], ["H", "6g", 0.0968, 0.4229, 0.0984], ["H", "6g", 0.1097, 0.7759, 0.5286], ["Br", "2d", "1/3", "2/3", 0.4447]], "relaxed_in": "r²SCAN+rVV10", "starting_structure": "a measured one from the Crystallography Open Database"}, "ground_state": {"method": "r²SCAN+rVV10", "program": "dft", "energy_above_hull_meV_per_atom": 0, "magnetic_order": "none"}, "notes_on_the_results": {"notes": ["Without the coupling, neither edge is a threefold level that lies clear of the other bands, so no split-off energy is given.", "Spins at the valence edge: the band's two branches lie 1.7 meV apart. The edge lies 0.038 Å⁻¹ from Γ, where time reversal makes them meet, and under 1 meV higher than the band there. Near Γ they have no splitting that is linear in k, or one with a coefficient under 0.05 eV Å.", "Spins at the conduction edge: the band's two branches lie within 1 meV of each other. Near Γ they have no splitting that is linear in k, or one with a coefficient under 0.05 eV Å.", "The remaining notes are on the crystal's structure and ground state.", "Its volume ends 5% smaller than in the measured structure from which it began. The calculation leaves out thermal and zero-point expansion."]}, "run_times": {"this_property": ["r²SCAN single point, 2 runs (21 atoms): 8 s (45 k-points) and 10 s (250 k-points) on 4 vCPUs (AMD EPYC).", "r²SCAN single point with band energies (21 atoms, 45 k-points, bands at 71 k-points): 7 s on 16 vCPUs (AMD EPYC).", "r²SCAN single point with band energies (21 atoms, 45 k-points, bands at 4 k-points): 9 s on 4 vCPUs (AMD EPYC).", "r²SCAN+SOC single point with band energies (21 atoms, 45 k-points, with a search for the band edges over many further k-points): 21 s on 16 vCPUs (AMD EPYC).", "Together these used 9.3 vCPU-minutes."]}}